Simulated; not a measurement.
{"step": "Al(C2H5)I2* → AlI2* + C2H5*", "face": "D0₂₃-ZrAl₃(110)", "about": "Part of a network of reactions for the thermal atomic layer deposition of ZrAl3 on itself. The slab was cut from the crystal at rev-vdW-DF2's lattice (a = 4.007, c = 17.296 Å), and is 8.6 Å thick, with its lowest 57% of atoms held and Al outermost. In rev-vdW-DF2 it had the lowest surface energy of 26 endings of 5 low-index faces that aren't polar, each in its smallest cell, at chemical potentials midway between those of the film's equilibria with its two neighbouring solids. In rev-vdW-DF2's tests of this slab with Cl, CO and an adatom, a finer k-mesh than the energies' moved an energy of adsorption by up to 0.03 eV (1.9%), a wider cell (where the site was the same) by 0.01 eV (0.7%), and more held layers by 0.05 eV (3.6%), where the percentages are of those energies' mean size. The film is taken to be this form of the crystal, though it may grow in another, or be amorphous.", "method": "Plane-wave PAW DFT in our DFT code. rev-vdW-DF2 made the structures and vibrations, from starts that learned potentials proposed, and r²SCAN+rVV10, optB88-vdW and RPBE are single points on those structures. optB88-vdW is close kin to rev-vdW-DF2, so their agreement shows little, and RPBE has no dispersion, so it binds large fragments too weakly. A star marks what is adsorbed. Each fragment is alone in its cell on a clean face, where a film that grows is crowded and rough. Energies are electronic, with no zero-point energy unless they say so. The slab is Al66Zr18, with its lowest 48 atoms held, in a cell of 1.47 nm² by 27.5 Å, with a dipole correction. Its k-mesh is 2×2 shifted for structures and 3×3 shifted for energies, which are extrapolated from a Gaussian smearing of 0.2 eV. Each energy had a search for lower electronic states. rev-vdW-DF2's also tested for a magnet, and the other methods have spin only where it found one. Wavenumbers are with the slab held still, so by the reduced mass the stretch of a bond to one of its atoms is too low, by up to about half where that atom is much the lighter. Reactants and products are each at their lowest found, and apart, from runs that aren't among those timed here. Free molecules and solids were relaxed in rev-vdW-DF2 too, in cells and meshes of their own, and each method has one cutoff for them and the slab. Atoms count as bonded within 1.22 times the sum of their covalent radii plus 0.1 Å, and hollows of different stacking aren't told apart.", "search": "The learned potential PET-MAD began 18 scans and 40 guesses with the bonds half made, and refined the lowest, which it also tried at 24 other places. Another learned potential climbed from 32 copies of the lowest tops. DFT tried 3 of the lowest paths, and a lower one may exist. Moves between sites and conformers are taken to be faster than the step. One calculator jumped between all these structures, which is the likely cause of any warning on its trajectory's energy.", "known_errors": ["Against 15 barriers of small molecules on Ru, Rh, Ir and NiAl, derived from measurements (three are those of functionals that match molecular beams, one of them RPBE), the mean absolute error was 0.41 eV (46% of the mean size) in rev-vdW-DF2, 0.50 (55%) in r²SCAN+rVV10, 0.35 (39%) in optB88-vdW and 0.16 (18%) in RPBE. On average rev-vdW-DF2 put the 7 from the gas 0.56 eV (77%) too low, the 5 splittings on the surface 0.29 eV (31%) too low and the 3 recombinations 0.28 eV (22%) too high. In rev-vdW-DF2, 29 differences between them of over 0.2 eV (0.87 on average) were 58% off, and 86% had the right sign. So rev-vdW-DF2 missed our pass mark (0.2 eV and 25%, with differences under 50% off and 85% right in sign). RPBE met it. Trends between faces are barely tested. No measured case had a halogen, a precursor or a large ligand, or was on Mo or a silicide.", "In all 26 whole reactions that were checked against tabulated enthalpies (of metal halides, carbonyls and RuO₄), all four methods put the way from the gaseous precursor to the film too far uphill, by a mean 1.6 to 1.9 eV a molecule (47% to 57% of the mean size). Their spread doesn't show this error, and how it's shared among the steps is unknown.", "A random 162 steps were searched again on PET-MAD alone, about three times as hard and from another seed. In rev-vdW-DF2 its top was over 0.1 eV lower (about 14% of a typical barrier) in 24, and that much higher in 11. Only 10 of the lower ones were converged saddles that lead to the products, and those were at most 0.5 eV lower.", "As a test of the program alone, VASP made r²SCAN+rVV10 single points on the same structures for 1099 steps of smaller fragments without spin. Its barriers differed from our DFT code's by a mean 0.004 eV (0.6% of their mean size), and by at most 0.03."], "outcome": "The top is a saddle that was converged on DFT's forces, with a negative curvature along its mode. DFT relaxations from its two sides gave the structures before and after it. Those could stop at 0.05 eV/Å, so either may be a shelf and no true minimum.", "top_above_the_reactants_eV": {"rev-vdW-DF2": 0.23, "r²SCAN+rVV10": 0.25, "optB88-vdW": 0.25, "RPBE": 0.29, "range": "0.06 eV, 24% of their mean size (0.02 eV without RPBE)"}, "top_above_the_free_molecule_eV": {"rev-vdW-DF2": -1.97, "r²SCAN+rVV10": -2.03, "optB88-vdW": -1.93, "RPBE": -0.82, "range": "1.21 eV, 72% of their mean size (0.10 eV without RPBE)", "signs": "agree"}, "reaction_energy_eV": {"rev-vdW-DF2": 0.11, "r²SCAN+rVV10": 0.14, "optB88-vdW": 0.12, "RPBE": -0.02, "range": "0.16 eV, of values near zero (0.03 eV without RPBE)", "signs": "too near zero to tell"}, "rates": {"about": "By transition-state theory, at kT/h over the highest in free energy of the top and the two sides, with no tunnelling, diffusion or count of equivalent paths. Where two fragments meet, a constant is per site, and is to be multiplied by both coverages. The adsorbate's atoms vibrate harmonically on a rigid slab, with imaginary modes and those under 50 cm⁻¹ raised to that, which understates the entropy of what is loosely bound.", "°C": [200, 300, 400], "forward": {"rev-vdW-DF2_zero_point_change_to_the_top_eV": -0.02, "rev-vdW-DF2_prefactor_over_the_top_at_300_°C_per_s": "1.6e+12", "log10_rate_constant_per_s": {"rev-vdW-DF2": [9.9, 10.3, 10.6], "r²SCAN+rVV10": [9.7, 10.1, 10.4], "optB88-vdW": [9.7, 10.2, 10.5], "RPBE": [9.3, 9.8, 10.2], "range": [0.6, 0.5, 0.4], "range_without_RPBE": [0.2, 0.2, 0.2]}}, "backward": {"rev-vdW-DF2_zero_point_change_to_the_top_eV": -0.01, "rev-vdW-DF2_prefactor_over_the_top_at_300_°C_per_s": "5.3e+11", "log10_rate_constant_per_s": {"rev-vdW-DF2": [10.5, 10.7, 10.8], "r²SCAN+rVV10": [10.6, 10.8, 11.0], "optB88-vdW": [10.4, 10.6, 10.8], "RPBE": [8.5, 9.1, 9.5], "range": [2.1, 1.7, 1.5], "range_without_RPBE": [0.2, 0.2, 0.2]}}, "from_the_gas": {"about": "Of an ideal gas that is trapped at every collision, and then either leaves or takes this step, on 15 sites a nm².", "collisions_per_site_and_s_at_10_Pa": [4600.0, 4200.0, 3800.0], "log10_chance_per_collision": {"rev-vdW-DF2": [0.0, 0.0, 0.0], "r²SCAN+rVV10": [0.0, 0.0, 0.0], "optB88-vdW": [0.0, 0.0, 0.0], "RPBE": [0.0, 0.0, -0.2], "range": [0.0, 0.0, 0.2], "range_without_RPBE": [0.0, 0.0, 0.0]}}}, "in_rev-vdW-DF2": {"apart": {"Al(C2H5)I2*": "Al to 4 Al and 1 Zr; I to 1 Al (×2)", "AlI2*": "Al to 4 Al and 1 Zr; I to 1 Al (×2)", "C2H5*": "C to 1 Al"}, "along_the_path": {"before": {"eV_against_the_top_on_the_structures_mesh": -0.02, "parting_Al1–C2_Å": 2.29, "bonded": "Al to 3 Al and 1 Zr; C to 1 Al; I to 1 Al (×2)"}, "top": {"eV_against_the_top_on_the_structures_mesh": 0.0, "parting_Al1–C2_Å": 2.82, "bonded": "Al to 4 Al and 1 Zr; C to 1 Al; I to 1 Al (×2)"}, "after": {"eV_against_the_top_on_the_structures_mesh": 0.0, "parting_Al1–C2_Å": 3.12, "bonded": "Al to 4 Al and 1 Zr; C to 1 Al; I to 1 Al (×2)"}}, "at_the_top": {"bonds_to_the_slab_Å": {"Al1–Zr(s)": [2.73], "Al1–Al(s)": [2.82, 2.91, 2.99, 3.0], "C2–Al(s)": [2.07], "I9–Al(s)": [3.14], "I10–Al(s)": [2.88]}, "own_bonds_Å": {"C2–C5": 1.53, "Al1–I9": 2.64, "Al1–I10": 2.71}, "bader_charge_e": -1.34, "bader_charges_e": {"Al1": 0.8, "C2": -0.66, "C5": 0.01, "I9": -0.68, "I10": -0.7}, "work_function_eV": {"clean": 4.21, "with_it": 4.37}, "d_band_centre_of_the_bonded_atoms_when_clean_eV": 1.24, "largest_move_of_a_slab_atom_Å": 0.32, "wavenumbers_cm-1": "18 23 32 39 60 66 77 94 132 153 216 233 268 302 397 529 881 933 979 1159 1208 1343 1367 1430 1443 2887 2893 2916 2948 2966", "structure_Å": "Al1 0.00 0.00 1.23; C2 0.37 -2.66 2.07; H3 1.39 -3.07 2.25; H4 0.35 -1.77 2.72; C5 -0.70 -3.62 2.59; H6 -0.63 -3.77 3.68; H7 -1.72 -3.25 2.39; H8 -0.61 -4.62 2.13; I9 2.10 0.58 2.72; I10 -2.17 0.17 2.86; Zr(s) -0.18 0.16 -1.48; Al(s) -0.68 2.64 -0.01; Al(s) -2.68 0.62 0.06; Al(s) 2.47 -0.35 -0.26; Al(s) 0.39 -2.51 0.00"}}, "notes": ["No barrier was sought between the gas and its adsorbed state."], "doubts": ["Some of these results are doubtful; see the notes after them."], "notes_on_the_results": {"doubts": ["On a rigid slab the saddle has no imaginary mode, so its lowest one is left out of the rates."]}, "run_times": ["a search for a fragment's poses with the learned potential PET-MAD (94 atoms): 693 s on 16 vCPUs (AMD EPYC).", "a search for a step's saddles with the learned potential PET-MAD (94 atoms): 2,692 s on 16 vCPUs (Intel Xeon).", "rev-vdW-DF2 search for a saddle and its ends in our DFT code, with the learned potential PET-MAD choosing the steps (94 atoms): 895 s on 16 vCPUs (Intel Xeon).", "rev-vdW-DF2 relaxation of a slab in our DFT code (84 atoms): 34 s on 16 vCPUs (Intel Xeon).", "rev-vdW-DF2 single point on a slab in our DFT code, with a search for lower electronic states, 3 runs (84 to 94 atoms): 20 to 532 s each on 16 vCPUs (AMD EPYC, Intel Xeon).", "r²SCAN+rVV10 single point on a slab in our DFT code, with a search for lower electronic states, 2 runs (84 to 94 atoms): 112 to 155 s each on 16 vCPUs (AMD EPYC).", "optB88-vdW single point on a slab in our DFT code, with a search for lower electronic states, 2 runs (84 to 94 atoms): 71 to 121 s each on 16 vCPUs (AMD EPYC, Intel Xeon).", "RPBE single point on a slab in our DFT code, with a search for lower electronic states, 2 runs (84 to 94 atoms): 30 to 39 s each on 16 vCPUs (AMD EPYC).", "searches for saddles and their ends with a learned potential, and not DFT (94 atoms): 30 s on one shared H100.", "rev-vdW-DF2 force constants of an adsorbate by finite differences in our DFT code, 2 runs (94 atoms): 605 to 1,189 s each on 16 vCPUs (Intel Xeon)."]}